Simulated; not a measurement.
{"layers_of": "AlF", "formula": "AlF", "series": "Only the coverage changes.", "face": "NiAl(110)", "about": "Part of a network of reactions for the thermal atomic layer deposition of NiAl on itself. The slab was cut from the crystal at rev-vdW-DF2's lattice (a = 2.881 Å), and is 6.2 Å thick, with its lowest 50% of atoms held and Al and Ni outermost. In rev-vdW-DF2 it had the lowest surface energy of 8 endings of 5 low-index faces that aren't polar, each in its smallest cell, at chemical potentials midway between those of the film's equilibria with its two neighbouring solids. In rev-vdW-DF2's tests of this slab with Cl, CO and an adatom, a finer k-mesh than the energies' moved an energy of adsorption by up to 0.02 eV (1.2%), a wider cell (where the site was the same) by 0.01 eV (1.1%), and more held layers by 0.04 eV (2.9%), where the percentages are of those energies' mean size.", "method": "Plane-wave PAW DFT in our DFT code. rev-vdW-DF2 made the structures and vibrations, from starts that learned potentials proposed, and r²SCAN+rVV10, optB88-vdW and RPBE are single points on those structures. optB88-vdW is close kin to rev-vdW-DF2, so their agreement shows little. RPBE has no dispersion, so it binds large fragments too weakly, to the slab and to each other. A star marks what is adsorbed. Energies are electronic, with no zero-point energy unless they say so. PET-MAD ran with D3 dispersion. The slab is Al32Ni32, with its lowest 32 atoms held, in a cell of 0.94 nm² by 22.5 Å, with a dipole correction. Its k-mesh is 2×2 shifted for structures and 3×3 for energies, which are extrapolated from a Gaussian smearing of 0.2 eV. Each energy had a search for lower electronic states. rev-vdW-DF2's also tested for a magnet, and the other methods have spin only where it found one. Each layer is the lowest that was found with every copy whole and touching the slab, and with no atom of the slab over about 1.8 Å from its site. It has to repeat with the cell, so an order that doesn't fit is missed. Copies may not come within bonding distance, of about 1.25 single bonds, except by metal, Si or B atoms, or as bare P. Nothing here tests a layer against breaking up, or against a compound of the film.", "known_errors": ["Against 9 binding energies of H, O and small molecules on Ru, Rh and Ir, derived from measurements, the mean absolute error was 0.33 eV (29% of the mean size) in rev-vdW-DF2, 0.49 (43%) in r²SCAN+rVV10, 0.33 (29%) in optB88-vdW and 0.29 (25%) in RPBE. In rev-vdW-DF2, all of them were too strong. RPBE's error is mostly that of NH₃ and two alkanes, which it binds too weakly or not at all. In rev-vdW-DF2, 7 differences between them of over 0.2 eV (0.61 on average) were 25% off, and 100% had the right sign. So rev-vdW-DF2 missed our pass mark (0.2 eV and 25%, with differences under 50% off and 85% right in sign). Trends between faces are barely tested. No measured case had a halogen, a precursor or a large ligand, or was on Mo or a compound.", "Against the 7 densest layers seen in vacuum on Ru and Rh, the mean absolute error was 0.10 of a layer (17% of the mean size) in rev-vdW-DF2, 0.14 (23%) in r²SCAN+rVV10, 0.10 (17%) in optB88-vdW and 0.08 (14%) in RPBE. Ours end where one more molecule binds by under 30 kT, partly at assumed temperatures, and Cl's and Br's were 56% and 31% too dense in rev-vdW-DF2, though slow sticking may limit the measured ones. Against 2 measured falls of binding with coverage on Ru, the mean absolute error was 0.18 eV (41% of the mean size) in rev-vdW-DF2, 0.15 (34%) in r²SCAN+rVV10, 0.18 (40%) in optB88-vdW and 0.07 (16%) in RPBE. So rev-vdW-DF2 met our pass mark (20% in the layers, and 0.2 eV and 50% in the falls). No measured case was of a large ligand, or on Mo or a compound.", "For 42 random fragments and faces, a search twice as long from another seed differed by 0.010 eV a copy on average over 216 counts (4% of their mean change with coverage), and 0.24 at worst, where no atom of the slab had moved by over 0.8 Å. Where one had, it was 0.037 eV a copy on average over 69 counts (11% of their mean change with coverage), and 0.23 at worst.", "In 54 random cases with no spin in the narrower cells, VASP's r²SCAN+rVV10 gave the changes in a copy's mean energy with coverage within 0.011 eV of this program's on average (2.4% of their mean size), and 0.05 eV at worst."], "search": "At each count the learned potential PET-MAD began 64 to 96 relaxations, of ordered and random arrangements and of changes to the lowest. Another learned potential also ranked the lowest, with short anneals. DFT relaxed up to 4 of each count, and a lower one may exist.", "reaction": "AlF(g) → AlF*", "how_to_read": "A further copy's energy is the mean for those added since the row before. Structures have z from the clean slab's highest atom. Only the last listed copy vibrates, with everything else still, and it needn't be a typical one.", "clean_face_in_rev-vdW-DF2": {"sides_Å": [[9.98, 0.0], [-3.33, 9.41]], "repeats_of_its_smallest_cell": 8, "work_function_eV": 4.89, "highest_atoms_Å": "Al 5.82 4.70 -2.10; Al 0.83 4.70 -2.10; Al 4.16 2.35 -2.10; Al 7.48 0.00 -2.10; Al 9.15 2.35 -2.10; Al 2.49 0.00 -2.10; Al 2.49 7.06 -2.10; Al 7.48 7.06 -2.10; Ni 4.99 7.06 -2.13; Ni 0.00 7.06 -2.13; Ni 3.33 4.70 -2.13; Ni 6.65 2.35 -2.13; Ni 8.32 4.70 -2.13; Ni 1.66 2.35 -2.13; Ni 4.99 0.00 -2.13; Ni 9.98 0.00 -2.13; Al 4.16 5.88 0.00; Al -0.83 5.88 0.00; Al 2.49 3.53 0.00; Al 5.82 1.18 0.00; Al 7.48 3.53 0.00; Al 0.83 1.18 0.00; Al 0.83 8.23 0.00; Al 5.82 8.23 0.00; Ni 6.65 5.88 -0.18; Ni 1.66 5.88 -0.18; Ni 4.99 3.53 -0.18; Ni 8.32 1.18 -0.18; Ni 0.00 3.53 -0.18; Ni 3.33 1.18 -0.18; Ni 3.33 8.23 -0.18; Ni -1.66 8.23 -0.18"}, "layers": [{"copies": 1, "per_nm²": 1.1, "each_further_copy_eV": {"rev-vdW-DF2": -2.16, "r²SCAN+rVV10": -2.72, "optB88-vdW": -2.09, "RPBE": -1.91, "range": "0.81 eV, 36% of their mean size (0.63 eV without RPBE)", "signs": "agree"}, "in_rev-vdW-DF2": {"copies_by_their_bonds": {"Al to 2 Al and 2 Ni": 1}, "bonds_to_the_slab_Å": {"Al–Al": "2.79", "Al–Ni": "2.35"}, "mean_bader_charge_e": 0.69, "work_function_eV": 5.3, "largest_move_of_a_slab_atom_Å": 0.11, "the_last_copy's_wavenumbers_cm-1": "69 81 160 168 228 826", "structure_Å": "Al 5.82 4.70 1.76; F 5.82 4.70 3.42"}}, {"copies": 4, "per_nm²": 4.3, "each_further_copy_eV": {"rev-vdW-DF2": -2.17, "r²SCAN+rVV10": -2.75, "optB88-vdW": -2.1, "RPBE": -1.9, "range": "0.85 eV, 38% of their mean size (0.65 eV without RPBE)", "signs": "agree"}, "mean_of_all_copies_eV": {"rev-vdW-DF2": -2.17, "r²SCAN+rVV10": -2.74, "optB88-vdW": -2.1, "RPBE": -1.9}, "in_rev-vdW-DF2": {"copies_by_their_bonds": {"Al to 2 Al and 2 Ni": 4}, "bonds_to_the_slab_Å": {"Al–Al": "2.80 to 2.83", "Al–Ni": "2.32 to 2.37"}, "to_the_nearest_other_copy_Å": "3.29", "mean_bader_charge_e": 0.81, "work_function_eV": 6.33, "largest_move_of_a_slab_atom_Å": 0.31, "the_last_copy's_wavenumbers_cm-1": "61 84 153 182 229 839", "structure_Å": "Al 5.95 4.86 1.82; F 6.07 5.01 3.46; Al 4.04 9.25 1.82; F 3.92 9.10 3.46; Al 4.05 2.18 1.82; F 3.96 2.02 3.46; Al 9.26 2.52 1.82; F 9.36 2.68 3.46"}}, {"copies": 6, "per_nm²": 6.4, "each_further_copy_eV": {"rev-vdW-DF2": -2.47, "r²SCAN+rVV10": -3.06, "optB88-vdW": -2.41, "RPBE": -1.97, "range": "1.09 eV, 44% of their mean size (0.65 eV without RPBE)", "signs": "agree"}, "mean_of_all_copies_eV": {"rev-vdW-DF2": -2.27, "r²SCAN+rVV10": -2.85, "optB88-vdW": -2.2, "RPBE": -1.93}, "in_rev-vdW-DF2": {"copies_by_their_bonds": {"Al to 2 Al and 2 Ni": 5, "Al to 1 Al and 2 Ni": 1}, "bonds_to_the_slab_Å": {"Al–Al": "2.69 to 2.99", "Al–Ni": "2.33 to 2.56"}, "to_the_nearest_other_copy_Å": "1.82 to 3.24", "contacts_of_bonding_length_between_copies": {"Al–F": 4, "Al–Al": 4}, "mean_bader_charge_e": 0.63, "work_function_eV": 4.92, "largest_move_of_a_slab_atom_Å": 0.28, "the_last_copy_is_bonded": "Al to 2 Al and 2 Ni", "the_last_copy's_wavenumbers_cm-1": "63 84 143 191 230 798", "structure_Å": "Al -2.58 7.10 1.91; F -1.79 8.35 3.07; Al 2.37 0.13 1.88; F 3.30 1.17 3.10; Al 5.85 4.59 2.00; F 6.73 5.92 3.13; Al 4.61 2.13 2.09; F 5.90 0.96 2.77; Al 3.90 9.38 1.90; F 4.68 8.63 3.18; Al -0.72 2.48 1.77; F -0.67 2.63 3.43"}}, {"copies": 8, "per_nm²": 8.5, "each_further_copy_eV": {"rev-vdW-DF2": -2.89, "r²SCAN+rVV10": -3.47, "optB88-vdW": -2.86, "RPBE": -2.39, "range": "1.08 eV, 37% of their mean size (0.61 eV without RPBE)", "signs": "agree"}, "mean_of_all_copies_eV": {"rev-vdW-DF2": -2.43, "r²SCAN+rVV10": -3.0, "optB88-vdW": -2.37, "RPBE": -2.04}, "in_rev-vdW-DF2": {"copies_by_their_bonds": {"Al to 1 Al and 2 Ni": 6, "Al to 2 Al and 2 Ni": 2}, "bonds_to_the_slab_Å": {"Al–Al": "2.60 to 3.15", "Al–Ni": "2.49 to 2.77"}, "to_the_nearest_other_copy_Å": "1.82 to 1.86", "contacts_of_bonding_length_between_copies": {"Al–F": 8, "Al–Al": 8}, "mean_bader_charge_e": 0.41, "work_function_eV": 4.44, "largest_move_of_a_slab_atom_Å": 0.21, "the_last_copy_is_bonded": "Al to 1 Al and 2 Ni", "the_last_copy's_wavenumbers_cm-1": "134 145 203 236 347 370", "structure_Å": "Al 5.18 4.91 2.07; F 6.52 5.98 3.02; Al 9.71 1.99 2.03; F 8.45 1.08 3.09; Al 3.02 6.65 2.03; F 1.75 5.80 3.12; Al 0.52 4.92 2.04; F 0.11 3.47 3.13; Al -2.22 6.86 2.01; F -0.85 5.89 2.78; Al 3.82 9.64 2.05; F 3.47 8.14 3.09; Al 4.34 2.22 2.06; F 5.80 1.19 2.82; Al 2.09 0.53 2.06; F 1.52 -1.09 3.02"}}, {"copies": 9, "per_nm²": 9.6, "each_further_copy_eV": {"rev-vdW-DF2": -2.11, "r²SCAN+rVV10": -2.95, "optB88-vdW": -2.01, "RPBE": -1.7, "range": "1.25 eV, 57% of their mean size (0.94 eV without RPBE)", "signs": "agree"}, "mean_of_all_copies_eV": {"rev-vdW-DF2": -2.39, "r²SCAN+rVV10": -2.99, "optB88-vdW": -2.33, "RPBE": -2.0}, "in_rev-vdW-DF2": {"copies_by_their_bonds": {"Al to 1 Al and 2 Ni": 6, "Al to 2 Al and 2 Ni": 2, "Al to 1 Al and 1 Ni": 1}, "bonds_to_the_slab_Å": {"Al–Al": "2.58 to 2.90", "Al–Ni": "2.35 to 2.65"}, "to_the_nearest_other_copy_Å": "1.84 to 1.88", "contacts_of_bonding_length_between_copies": {"Al–Al": 12, "Al–F": 9}, "mean_bader_charge_e": 0.52, "work_function_eV": 4.44, "largest_move_of_a_slab_atom_Å": 0.8, "the_last_copy_is_bonded": "Al to 2 Al and 2 Ni", "the_last_copy's_wavenumbers_cm-1": "137 177 235 303 330 521", "structure_Å": "Al 3.70 2.71 2.04; F 3.71 1.27 3.13; Al -1.61 5.09 2.46; F -2.06 6.56 3.54; Al 8.65 2.55 1.93; F 8.05 1.25 3.13; Al 0.98 4.70 1.95; F 2.22 3.53 2.78; Al 7.36 7.72 2.23; F 5.83 8.34 2.97; Al 2.04 7.46 1.98; F 1.72 6.06 3.09; Al 4.44 9.18 2.06; F 3.20 8.37 3.14; Al -0.15 9.30 1.98; F -1.57 8.98 3.10; Al 5.94 4.35 1.86; F 4.86 3.65 3.17"}}, {"copies": 10, "per_nm²": 10.7, "each_further_copy_eV": {"rev-vdW-DF2": -1.93, "r²SCAN+rVV10": -2.64, "optB88-vdW": -1.89, "RPBE": -1.52, "range": "1.12 eV, 56% of their mean size (0.75 eV without RPBE)", "signs": "agree"}, "mean_of_all_copies_eV": {"rev-vdW-DF2": -2.35, "r²SCAN+rVV10": -2.96, "optB88-vdW": -2.28, "RPBE": -1.96}, "in_rev-vdW-DF2": {"copies_by_their_bonds": {"Al to 1 Al and 2 Ni": 6, "Al to 2 Al and 2 Ni": 2, "Al to 2 Al and 1 Ni": 2}, "bonds_to_the_slab_Å": {"Al–Al": "2.65 to 2.87", "Al–Ni": "2.40 to 2.60"}, "to_the_nearest_other_copy_Å": "1.78 to 2.66", "contacts_of_bonding_length_between_copies": {"Al–F": 8, "Al–Al": 15}, "mean_bader_charge_e": 0.55, "work_function_eV": 5.03, "largest_move_of_a_slab_atom_Å": 0.67, "the_last_copy_is_bonded": "Al to 2 Al and 1 Ni", "the_last_copy's_wavenumbers_cm-1": "151 185 223 269 358 466", "structure_Å": "Al 2.01 0.05 2.25; F 0.83 1.18 3.06; Al 7.56 -0.38 2.04; F 8.48 -0.97 3.33; Al -0.35 2.30 2.25; F 0.41 3.68 3.20; Al 2.40 7.12 1.80; F 1.80 5.97 3.11; Al 0.65 5.01 2.03; F -0.83 5.88 2.69; Al -2.32 6.75 2.03; F -2.07 8.08 3.20; Al 4.08 2.73 2.04; F 3.16 3.32 3.33; Al 4.87 0.15 2.38; F 3.38 0.00 3.49; Al 5.92 4.64 1.80; F 6.51 5.79 3.11; Al 6.77 2.20 2.38; F 8.26 2.35 3.49"}}, {"copies": 11, "per_nm²": 11.7, "each_further_copy_eV": {"rev-vdW-DF2": -0.87, "r²SCAN+rVV10": -1.45, "optB88-vdW": -0.78, "RPBE": -0.18, "range": "1.27 eV, 155% of their mean size (0.67 eV without RPBE)", "signs": "agree"}, "mean_of_all_copies_eV": {"rev-vdW-DF2": -2.21, "r²SCAN+rVV10": -2.82, "optB88-vdW": -2.15, "RPBE": -1.79}, "in_rev-vdW-DF2": {"copies_by_their_bonds": {"Al to 1 Al and 2 Ni": 5, "Al to 2 Al and 2 Ni": 4, "Al to 2 Al and 1 Ni": 2}, "bonds_to_the_slab_Å": {"Al–Al": "2.57 to 3.10", "Al–Ni": "2.37 to 2.73"}, "to_the_nearest_other_copy_Å": "1.82 to 1.93", "contacts_of_bonding_length_between_copies": {"Al–Al": 20, "Al–F": 11}, "work_function_eV": 4.67, "largest_move_of_a_slab_atom_Å": 0.77, "the_last_copy_is_bonded": "Al to 2 Al and 2 Ni", "the_last_copy's_wavenumbers_cm-1": "168 230 252 289 313 568", "structure_Å": "Al 1.45 9.66 2.51; F -0.01 9.02 3.45; Al -2.48 6.80 2.04; F -2.30 8.17 3.17; Al 2.76 4.87 2.59; F 1.21 4.62 3.56; Al 7.36 -0.01 1.96; F 8.67 0.41 3.19; Al 3.83 2.69 2.01; F 4.48 1.82 3.53; Al 2.50 7.34 1.88; F 2.98 6.48 3.46; Al 5.49 4.90 2.00; F 6.15 6.19 3.13; Al -0.47 1.75 2.14; F -0.76 3.18 3.17; Al -0.01 4.63 2.21; F -1.19 5.80 2.93; Al 2.03 -0.04 2.19; F 1.07 1.29 3.02; Al 6.60 2.42 1.81; F 6.57 3.71 3.07"}}, {"copies": 12, "per_nm²": 12.8, "mean_of_all_copies_eV": {"rev-vdW-DF2": -2.16, "r²SCAN+rVV10": -2.74, "optB88-vdW": -2.09, "RPBE": -1.74}, "in_rev-vdW-DF2": {"copies_by_their_bonds": {"Al to 2 Al and 2 Ni": 4, "Al to 2 Al and 1 Ni": 4, "Al to 1 Al and 2 Ni": 4}, "bonds_to_the_slab_Å": {"Al–Al": "2.78 to 2.96", "Al–Ni": "2.43 to 2.54"}, "to_the_nearest_other_copy_Å": "1.85 to 1.98", "contacts_of_bonding_length_between_copies": {"Al–Al": 28, "Al–F": 16}, "mean_bader_charge_e": 0.52, "work_function_eV": 4.68, "largest_move_of_a_slab_atom_Å": 0.92, "the_last_copy_is_bonded": "Al to 1 Al and 2 Ni", "the_last_copy's_wavenumbers_cm-1": "202 275 309 348 396 482", "structure_Å": "Al 2.55 -0.04 1.79; F 1.39 0.78 2.90; Al 5.87 4.67 1.79; F 4.72 5.48 2.91; Al 0.17 6.94 2.38; F -0.12 5.38 3.56; Al 9.85 1.86 2.67; F 9.07 0.65 3.83; Al 8.48 4.59 2.38; F 8.20 3.02 3.56; Al 3.20 6.56 2.67; F 2.41 5.35 3.83; Al 6.82 2.23 2.38; F 6.54 0.67 3.56; Al 1.83 9.29 2.38; F 1.55 7.73 3.55; Al 1.54 4.21 2.67; F 0.75 3.00 3.83; Al 4.21 2.31 1.79; F 3.06 3.13 2.91; Al 7.54 7.02 1.79; F 6.38 7.84 2.91; Al 4.86 8.91 2.67; F 4.08 7.70 3.83"}}], "denser_layers": "With 13 copies PET-MAD's relaxations left no such layer: a copy broke up (24 starts); a copy rose out of contact with the slab (8 starts). DFT didn't try that count. So the last row is where the search ended, and a real layer may saturate before or after it.", "unevenness": "In rev-vdW-DF2 these counts lie above patches of a thinner and a denser layer: 4 (1.02 eV a cell), 6 (0.92 eV a cell), 11 (0.34 eV a cell). Either the copies gather into islands, or the denser layer rebuilds the face, or the cell or the search missed a lower arrangement.", "whether_the_methods_agree_on_further_copies": {"margin_eV": 0.05, "on_each_member's_sign": {"agree": 7, "disagree": 0}, "on_each_pair's_order": {"agree": 18, "disagree": 2, "too_close_to_tell": 1}}, "doubts": ["Some of these results are doubtful; see the notes after them."], "notes_on_the_results": {"doubts": ["With 12 in the cell, atoms of the slab move by up to 0.9 Å, which the listed structures don't show. So those energies include a lifting of atoms or a rebuilding of the face, which wasn't searched for itself. They can lie several eV a cell above the lowest, so no further copy's energy is listed between such a row and the next."]}, "run_times": ["a search for a fragment's layers with the learned potential PET-MAD (96 atoms): 1,839 s on 16 vCPUs (AMD EPYC).", "anneals by molecular dynamics, and relaxations with a learned potential, and not DFT, 8 runs (66 to 88 atoms): 47 to 114 s each on one shared H100.", "relaxations with a learned potential, and not DFT, 8 runs (66 to 88 atoms): 1 to 2 s each on one shared H100.", "rev-vdW-DF2 relaxation of a slab in our DFT code, 31 runs (64 to 88 atoms): 22 to 73 s each on 16 vCPUs (AMD EPYC).", "rev-vdW-DF2 single point on a slab in our DFT code, with a search for lower electronic states, 10 runs (64 to 88 atoms): 11 to 201 s each on 16 vCPUs (AMD EPYC).", "r²SCAN+rVV10 single point on a slab in our DFT code, with a search for lower electronic states, 9 runs (64 to 88 atoms): 71 to 137 s each on 16 vCPUs (AMD EPYC).", "optB88-vdW single point on a slab in our DFT code, with a search for lower electronic states, 9 runs (64 to 88 atoms): 18 to 37 s each on 16 vCPUs (AMD EPYC).", "RPBE single point on a slab in our DFT code, with a search for lower electronic states, 9 runs (64 to 88 atoms): 17 to 28 s each on 16 vCPUs (AMD EPYC).", "rev-vdW-DF2 force constants of an adsorbate by finite differences in our DFT code, 8 runs (66 to 88 atoms): 87 to 123 s each on 16 vCPUs (AMD EPYC)."]}